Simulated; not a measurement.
{"formula": "Ca6Zn5In", "space_group": "Cmmm", "property": "orbital make-up of the electronic states", "method": {"name": "r²SCAN, with Löwdin's projections of the states", "program": "our DFT code", "known_error": "In our tests on 61 crystals, our DFT code and VASP agreed within 0.05 eV on a centre and 1 point on a share nine times in ten, but another choice of orbitals often changes a share by 10 to 60% of itself, and typically moves a centre by 0.1 eV, or by 0.3 for an early metal's d and 0.7 for a metal's p."}, "notes": ["Our DFT code projects the states on free atoms' orbitals, made orthogonal by Löwdin's method, and our own script averages over energy, so counts and shares are approximate.", "A shell's centre is the mean energy of the middle 80% of its filled states, over all its element's atoms, and its marks are the means around their 10% and 90% points. Its count includes its share of the bonds, so a formally empty shell has one too.", "In our tests against measurement (in arXiv:1505.05245 and arXiv:2007.11150), r²SCAN put the d states of Zn and Cd 1.6 to 3.2 eV too high.", "Energies are from the Fermi level, and states are counted down to −17 eV. A shell may have gaps between its marks, so its centre is a mean and needn't be a level. Weight in a distant band can pull a mark far out, and the centre too.", "Densities of states are of both spins, and are converged to about 5%, except beside narrow peaks and in dips. Those at the Fermi level are averaged over about 0.1 eV, so beside a steep edge they take in its tail.", "The rest of the states lies in shells that aren't named, such as most elements' outer s, or in no orbital, as between the atoms. Most metals' empty p shells aren't projected on, so their neighbours' counts and shares take in part of that weight.", "The empty d shell of Ca is projected on for the shares, and not for the counts.", "The d shell of Ca is wide enough to take in part of the neighbours' states, so its weight at the Fermi level can be too high.", "These states are calculated without spin–orbit coupling, which would split In 5p."], "values": {"filled_shells": {"Zn 3d": {"electrons_per_atom": 10.0, "centre_eV": -7.17, "lower_mark_eV": -7.3, "upper_mark_eV": -7.1}, "In 5s": {"electrons_per_atom": 1.7, "centre_eV": -5.23, "lower_mark_eV": -6.6, "upper_mark_eV": -2.9}, "In 5p": {"electrons_per_atom": 3.6, "centre_eV": -1.32, "lower_mark_eV": -3.9, "upper_mark_eV": -0.3}}, "states_at_the_fermi_level_per_eV_per_atom": 0.6, "mean_states_per_eV_per_atom_in_ranges_from_the_fermi_level": {"−1.5 to 0 eV": 0.59, "−0.3 to 0 eV": 0.55, "0 to 0.3 eV": 0.51, "0 to 1.5 eV": 0.47}, "shares_at_the_fermi_level_percent": {"Ca 3d": 49, "In 5p": 11, "In 5s": 1, "the rest": 39}, "states_at_the_fermi_level_per_eV_per_atom_of_its_element": {"Ca 3d": 0.59, "Zn 3d": 0.006, "In 5s": 0.037, "In 5p": 0.76}}, "structure": {"cell": {"a": 5.177, "b": 15.583, "c": 7.47}, "sites": [["Ca", "4k", 0, 0, 0.2399], ["Ca", "8n", 0, 0.3305, 0.2457], ["Zn", "2b", 0.5, 0, 0], ["Zn", "4i", 0, 0.1667, 0], ["Zn", "4j", 0, 0.1602, 0.5], ["In", "2c", 0.5, 0, 0.5]], "relaxed_in": "r²SCAN", "starting_structure": "a calculated one from the Alexandria database"}, "ground_state": {"method": "r²SCAN", "program": "our DFT code", "energy_above_hull_meV_per_atom": 41, "magnetic_order": "none"}, "notes_on_the_results": {"notes": ["Within 1.5 eV of the Fermi level the density of states, per eV and atom and averaged over about 0.1 eV, is highest (0.90) at −0.65 eV. It stays above half of that from −1.08 to +0.68 eV. Within 1.5 eV of the Fermi level it is lowest (0.31) at the lower end of that range."]}, "run_times": {"this_property": ["Our DFT code, r²SCAN single point with density of states, 2 runs (12 atoms, 245 k-points, 1,764-point k-mesh for the density of states): 45 to 48 s each on 16 vCPUs (AMD EPYC).", "Of these, the runs added for the analysis of the shells (methods run: r²SCAN) used 13 vCPU-minutes.", "Of these, the runs added for the analysis of the Fermi level (methods run: r²SCAN) used 12 vCPU-minutes.", "A calculation may also rest on runs that weren't added for it."]}}